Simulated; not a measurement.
{"material": "amorphous Ti₀.₇Zn₀.₃O₁.₂₄N₀.₃₁ on GaN", "family": "amorphous insulators on GaN and silicon carbide", "design": {"channel": "GaN", "host": "Ti", "guest": "Zn", "share": 0.3, "nitrogen": 0.2}, "what": "one periodic stack of amorphous Ti₀.₇Zn₀.₃O₁.₂₄N₀.₃₁ and GaN(0001), with two interfaces", "formula": "Ga120Ti33Zn14H18N136O65", "method": "Quenched from the melt with the learned potential PET-MAD, and partly relaxed in r²SCAN with the channel's inner planes held. The barriers use this stack's line-up, HSE06 edges for the channel, and dielectric-dependent PBE0 edges for the vibrating glass. The channel is two mirrored halves, whose backs are capped with hydrogen and face each other across a gap.", "check_against_measurements": {"summary": "Barriers for holes were compared with 18 photoemission values from three groups, mostly of simple oxides on GaN. A change of insulator within one group's values was 0.63 eV off, against 1.03 eV for predicting no change, but among the metal oxides alone it was hardly better than predicting no change. Barriers for electrons failed the same check (1.6 eV off, no better than no change), and oxynitrides, the interface's own dipole and the other properties are unchecked.", "properties": {"barrier for holes": {"bar": "missed, with an error in a change of 0.63 eV, where 0.5 was allowed and predicting no change gives 1.03", "least_change_taken_as_resolved": "0.65 eV"}}, "failed": {"barrier for electrons": "an error in a change of 1.63 eV, against a bar of 0.50 and 1.60 for predicting no change"}}, "known_limit": "Against 12 measured cases on GaN and SiC, ten of this method's conduction edges were within about 0.8 eV, as often high as low. MgO's was about 3 eV too low, and that of an oxide of Al and Ti 1.5 eV too high. So a change in the barrier for electrons between insulators was no better than predicting none.", "caveats": ["By our own rule, a cell is partly crystallised if its cations' strongest Bragg peak is over half a perfect crystal's. Glassy ones have 0.15 to 0.4 of it, and some lie between.", "The hybrid's gaps of these glasses can miss those of real films by about 2 eV either way. Silica's is 9.9 eV against a measured 8.9 (Afanas'ev and Stesmans, 2000), and MgO's barriers on GaN are 2.3 eV for holes and 0.1 for electrons, against a measured 1.2 and 2.8 (Supardan and colleagues, 2019)."], "against_photoemission": "This very pair wasn't compared. In the check's TiO₂ on GaN, the insulator's conduction edge over the channel's valence edge is 0.53 eV above one group's measured value, and the barrier for holes is 0.34 eV above one group's measured value. Nitrogen moves the valence edge, and this design may miss by another amount.", "quench_ps": 14.4, "partly_crystallised": false, "strongest_bragg_peak_of_the_cations": 0.241, "barriers_ev": {"electrons": 0.526, "holes": -0.092}, "r2scan_gap_at_one_k_point_ev": 2.146, "largest_force_left_ev_angstrom": 0.079, "structure_from_learned_potential": {"lattice_angstrom": [[9.567, 5.524, 0.0], [-9.567, 5.524, 0.0], [0.0, 0.0, 45.623]], "sites_fractional": [["Ga", 0.0007, 0.5019, 0.6143], ["Ga", 0.1641, 0.8357, 0.615], ["Ga", 0.0024, 0.0022, 0.6134], ["Ga", 0.1692, 0.3357, 0.618], ["Ga", 0.337, 0.6712, 0.6158], ["Ga", 0.3382, 0.1679, 0.6142], ["Ga", 0.501, 0.4997, 0.6163], ["Ga", 0.6654, 0.8277, 0.6131], ["Ga", 0.5034, 0.0028, 0.6127], ["Ga", 0.668, 0.3347, 0.6137], ["Ga", 0.8353, 0.6681, 0.6162], ["Ga", 0.8352, 0.1688, 0.6126], ["N", 0.1682, 0.6698, 0.6021], ["N", 0.3329, 0.9986, 0.6005], ["N", 0.1703, 0.1704, 0.602], ["N", 0.3345, 0.5015, 0.6021], ["N", 0.5021, 0.8349, 0.6003], ["N", 0.502, 0.3357, 0.6004], ["N", 0.6677, 0.6622, 0.6006], ["N", 0.8332, 0.9991, 0.6005], ["N", 0.6688, 0.1698, 0.5996], ["N", 0.8347, 0.5025, 0.6009], ["N", 0.9983, 0.8334, 0.6003], ["N", 0.0047, 0.3366, 0.6007], ["Ga", 0.1672, 0.6673, 0.5585], ["Ga", 0.3328, 0.9997, 0.5578], ["Ga", 0.1675, 0.1681, 0.5585], ["Ga", 0.3334, 0.4998, 0.559], ["Ga", 0.5, 0.833, 0.5577], ["Ga", 0.5004, 0.3342, 0.5579], ["Ga", 0.6668, 0.6652, 0.558], ["Ga", 0.8332, 0.9996, 0.5576], ["Ga", 0.6669, 0.1673, 0.5572], ["Ga", 0.8335, 0.5007, 0.558], ["Ga", 0.9994, 0.8327, 0.5578], ["Ga", 0.0016, 0.3342, 0.5581], ["N", 0.0, 0.5, 0.544], ["N", 0.1667, 0.8333, 0.544], ["N", 0.0, 0.0, 0.544], ["N", 0.1667, 0.3333, 0.544], ["N", 0.3333, 0.6667, 0.544], ["N", 0.3333, 0.1667, 0.544], ["N", 0.5, 0.5, 0.544], ["N", 0.6667, 0.8333, 0.544], ["N", 0.5, 0.0, 0.544], ["N", 0.6667, 0.3333, 0.544], ["N", 0.8333, 0.6667, 0.544], ["N", 0.8333, 0.1667, 0.544], ["Ga", 0.0, 0.5, 0.5011], ["Ga", 0.1667, 0.8333, 0.5011], ["Ga", 0.0, 0.0, 0.5011], ["Ga", 0.1667, 0.3333, 0.5011], ["Ga", 0.3333, 0.6667, 0.5011], ["Ga", 0.3333, 0.1667, 0.5011], ["Ga", 0.5, 0.5, 0.5011], ["Ga", 0.6667, 0.8333, 0.5011], ["Ga", 0.5, 0.0, 0.5011], ["Ga", 0.6667, 0.3333, 0.5011], ["Ga", 0.8333, 0.6667, 0.5011], ["Ga", 0.8333, 0.1667, 0.5011], ["N", 0.1667, 0.6667, 0.4871], ["N", 0.3333, 1.0, 0.4871], ["N", 0.1667, 0.1667, 0.4871], ["N", 0.3333, 0.5, 0.4871], ["N", 0.5, 0.8333, 0.4871], ["N", 0.5, 0.3333, 0.4871], ["N", 0.6667, 0.6667, 0.4871], ["N", 0.8333, 1.0, 0.4871], ["N", 0.6667, 0.1667, 0.4871], ["N", 0.8333, 0.5, 0.4871], ["N", 0.0, 0.8333, 0.4871], ["N", 1.0, 0.3333, 0.4871], ["Ga", 0.1667, 0.6667, 0.4442], ["Ga", 0.3333, 1.0, 0.4442], ["Ga", 0.1667, 0.1667, 0.4442], ["Ga", 0.3333, 0.5, 0.4442], ["Ga", 0.5, 0.8333, 0.4442], ["Ga", 0.5, 0.3333, 0.4442], ["Ga", 0.6667, 0.6667, 0.4442], ["Ga", 0.8333, 1.0, 0.4442], ["Ga", 0.6667, 0.1667, 0.4442], ["Ga", 0.8333, 0.5, 0.4442], ["Ga", 0.0, 0.8333, 0.4442], ["Ga", 1.0, 0.3333, 0.4442], ["N", 0.0, 0.5, 0.4302], ["N", 0.1667, 0.8333, 0.4302], ["N", 0.0, 0.0, 0.4302], ["N", 0.1667, 0.3333, 0.4302], ["N", 0.3333, 0.6667, 0.4302], ["N", 0.3333, 0.1667, 0.4302], ["N", 0.5, 0.5, 0.4302], ["N", 0.6667, 0.8333, 0.4302], ["N", 0.5, 0.0, 0.4302], ["N", 0.6667, 0.3333, 0.4302], ["N", 0.8333, 0.6667, 0.4302], ["N", 0.8333, 0.1667, 0.4302], ["Ga", 0.0, 0.5, 0.3873], ["Ga", 0.1667, 0.8333, 0.3873], ["Ga", 0.0, 0.0, 0.3873], ["Ga", 0.1667, 0.3333, 0.3873], ["Ga", 0.3333, 0.6667, 0.3873], ["Ga", 0.3333, 0.1667, 0.3873], ["Ga", 0.5, 0.5, 0.3873], ["Ga", 0.6667, 0.8333, 0.3873], ["Ga", 0.5, 0.0, 0.3873], ["Ga", 0.6667, 0.3333, 0.3873], ["Ga", 0.8333, 0.6667, 0.3873], ["Ga", 0.8333, 0.1667, 0.3873], ["N", 0.1667, 0.6667, 0.3732], ["N", 0.3333, 1.0, 0.3732], ["N", 0.1667, 0.1667, 0.3732], ["N", 0.3333, 0.5, 0.3732], ["N", 0.5, 0.8333, 0.3732], ["N", 0.5, 0.3333, 0.3732], ["N", 0.6667, 0.6667, 0.3732], ["N", 0.8333, 1.0, 0.3732], ["N", 0.6667, 0.1667, 0.3732], ["N", 0.8333, 0.5, 0.3732], ["N", 0.0, 0.8333, 0.3732], ["N", 1.0, 0.3333, 0.3732], ["H", 0.3333, 1.0, 0.3509], ["H", 0.1667, 0.1667, 0.3509], ["H", 0.3333, 0.5, 0.3509], ["H", 0.5, 0.8333, 0.3509], ["H", 0.6667, 0.6667, 0.3509], ["H", 0.6667, 0.1667, 0.3509], ["H", 0.8333, 0.5, 0.3509], ["H", 0.0, 0.8333, 0.3509], ["H", 1.0, 0.3333, 0.3509], ["Ga", 0.9935, 0.4973, 0.003], ["Ga", 0.1652, 0.8368, 0.9994], ["Ga", 0.9969, 0.9965, 0.0005], ["Ga", 0.1617, 0.332, 1.0], ["Ga", 0.3226, 0.6593, 0.0], ["Ga", 0.3287, 0.1667, 0.0034], ["Ga", 0.5006, 0.4978, 0.9997], ["Ga", 0.6582, 0.8268, 0.9974], ["Ga", 0.4965, 0.9964, 0.0031], ["Ga", 0.6611, 0.3301, 0.9997], ["Ga", 0.8338, 0.6656, 0.9986], ["Ga", 0.8325, 0.1608, 0.0025], ["N", 0.1625, 0.6685, 0.0141], ["N", 0.3316, 0.0002, 0.0149], ["N", 0.1606, 0.1662, 0.015], ["N", 0.3317, 0.4971, 0.0128], ["N", 0.4933, 0.8252, 0.0139], ["N", 0.4982, 0.3323, 0.015], ["N", 0.6656, 0.6659, 0.0128], ["N", 0.8261, 0.989, 0.014], ["N", 0.6654, 0.1655, 0.0142], ["N", 0.8254, 0.4965, 0.014], ["N", 0.998, 0.8315, 0.014], ["N", 0.9964, 0.3313, 0.0154], ["Ga", 0.1669, 0.6679, 0.0571], ["Ga", 0.3327, 0.9995, 0.0576], ["Ga", 0.1653, 0.1668, 0.0574], ["Ga", 0.3334, 0.4995, 0.0565], ["Ga", 0.4999, 0.8315, 0.0569], ["Ga", 0.5006, 0.3339, 0.0574], ["Ga", 0.6671, 0.6672, 0.056], ["Ga", 0.832, 0.9973, 0.0569], ["Ga", 0.6669, 0.1674, 0.0572], ["Ga", 0.8316, 0.4998, 0.0569], ["Ga", 0.9997, 0.8329, 0.0567], ["Ga", 1.0, 0.333, 0.0577], ["N", 0.0, 0.5, 0.071], ["N", 0.1667, 0.8333, 0.071], ["N", 0.0, 0.0, 0.071], ["N", 0.1667, 0.3333, 0.071], ["N", 0.3333, 0.6667, 0.071], ["N", 0.3333, 0.1667, 0.071], ["N", 0.5, 0.5, 0.071], ["N", 0.6667, 0.8333, 0.071], ["N", 0.5, 0.0, 0.071], ["N", 0.6667, 0.3333, 0.071], ["N", 0.8333, 0.6667, 0.071], ["N", 0.8333, 0.1667, 0.071], ["Ga", 0.0, 0.5, 0.1139], ["Ga", 0.1667, 0.8333, 0.1139], ["Ga", 0.0, 0.0, 0.1139], ["Ga", 0.1667, 0.3333, 0.1139], ["Ga", 0.3333, 0.6667, 0.1139], ["Ga", 0.3333, 0.1667, 0.1139], ["Ga", 0.5, 0.5, 0.1139], ["Ga", 0.6667, 0.8333, 0.1139], ["Ga", 0.5, 0.0, 0.1139], ["Ga", 0.6667, 0.3333, 0.1139], ["Ga", 0.8333, 0.6667, 0.1139], ["Ga", 0.8333, 0.1667, 0.1139], ["N", 0.1667, 0.6667, 0.1279], ["N", 0.3333, 1.0, 0.1279], ["N", 0.1667, 0.1667, 0.1279], ["N", 0.3333, 0.5, 0.1279], ["N", 0.5, 0.8333, 0.1279], ["N", 0.5, 0.3333, 0.1279], ["N", 0.6667, 0.6667, 0.1279], ["N", 0.8333, 1.0, 0.1279], ["N", 0.6667, 0.1667, 0.1279], ["N", 0.8333, 0.5, 0.1279], ["N", 0.0, 0.8333, 0.1279], ["N", 1.0, 0.3333, 0.1279], ["Ga", 0.1667, 0.6667, 0.1708], ["Ga", 0.3333, 1.0, 0.1708], ["Ga", 0.1667, 0.1667, 0.1708], ["Ga", 0.3333, 0.5, 0.1708], ["Ga", 0.5, 0.8333, 0.1708], ["Ga", 0.5, 0.3333, 0.1708], ["Ga", 0.6667, 0.6667, 0.1708], ["Ga", 0.8333, 1.0, 0.1708], ["Ga", 0.6667, 0.1667, 0.1708], ["Ga", 0.8333, 0.5, 0.1708], ["Ga", 0.0, 0.8333, 0.1708], ["Ga", 1.0, 0.3333, 0.1708], ["N", 0.0, 0.5, 0.1848], ["N", 0.1667, 0.8333, 0.1848], ["N", 0.0, 0.0, 0.1848], ["N", 0.1667, 0.3333, 0.1848], ["N", 0.3333, 0.6667, 0.1848], ["N", 0.3333, 0.1667, 0.1848], ["N", 0.5, 0.5, 0.1848], ["N", 0.6667, 0.8333, 0.1848], ["N", 0.5, 0.0, 0.1848], ["N", 0.6667, 0.3333, 0.1848], ["N", 0.8333, 0.6667, 0.1848], ["N", 0.8333, 0.1667, 0.1848], ["Ga", 0.0, 0.5, 0.2277], ["Ga", 0.1667, 0.8333, 0.2277], ["Ga", 0.0, 0.0, 0.2277], ["Ga", 0.1667, 0.3333, 0.2277], ["Ga", 0.3333, 0.6667, 0.2277], ["Ga", 0.3333, 0.1667, 0.2277], ["Ga", 0.5, 0.5, 0.2277], ["Ga", 0.6667, 0.8333, 0.2277], ["Ga", 0.5, 0.0, 0.2277], ["Ga", 0.6667, 0.3333, 0.2277], ["Ga", 0.8333, 0.6667, 0.2277], ["Ga", 0.8333, 0.1667, 0.2277], ["N", 0.1667, 0.6667, 0.2417], ["N", 0.3333, 1.0, 0.2417], ["N", 0.1667, 0.1667, 0.2417], ["N", 0.3333, 0.5, 0.2417], ["N", 0.5, 0.8333, 0.2417], ["N", 0.5, 0.3333, 0.2417], ["N", 0.6667, 0.6667, 0.2417], ["N", 0.8333, 1.0, 0.2417], ["N", 0.6667, 0.1667, 0.2417], ["N", 0.8333, 0.5, 0.2417], ["N", 0.0, 0.8333, 0.2417], ["N", 1.0, 0.3333, 0.2417], ["H", 0.3333, 1.0, 0.2641], ["H", 0.1667, 0.1667, 0.2641], ["H", 0.3333, 0.5, 0.2641], ["H", 0.5, 0.8333, 0.2641], ["H", 0.6667, 0.6667, 0.2641], ["H", 0.6667, 0.1667, 0.2641], ["H", 0.8333, 0.5, 0.2641], ["H", 0.0, 0.8333, 0.2641], ["H", 1.0, 0.3333, 0.2641], ["Ti", 0.6648, 0.6603, 0.6796], ["O", 0.5379, 0.168, 0.7015], ["Zn", 0.6773, 0.6632, 0.9393], ["O", 0.0049, 0.2493, 0.7073], ["Zn", 0.2492, 0.1852, 0.824], ["O", 0.778, 0.6594, 0.9015], ["O", 0.6743, 0.4907, 0.6979], ["O", 0.1772, 0.8907, 0.9603], ["O", 0.4069, 0.8547, 0.9099], ["O", 0.1328, 0.1648, 0.7345], ["O", 0.6286, 0.2968, 0.9585], ["O", 0.8309, 0.8531, 0.6991], ["Ti", 0.7077, 0.918, 0.8431], ["O", 0.1575, 0.1876, 0.9178], ["O", 0.1785, 0.2002, 0.8614], ["Ti", 0.4662, 0.0553, 0.8899], ["Zn", 0.5634, 0.2601, 0.7676], ["Ti", 0.1836, 0.0234, 0.9367], ["O", 0.3587, 0.263, 0.7041], ["Ti", 0.5698, 0.3096, 0.8328], ["N", 0.5041, 0.4941, 0.659], ["O", 0.8995, 0.3574, 0.8709], ["O", 0.3763, 0.8718, 0.8047], ["O", 0.4256, 0.3551, 0.8186], ["O", 0.4334, 0.3636, 0.907], ["Ti", 0.0895, 0.5132, 0.8732], ["O", 0.6699, 0.3333, 0.6551], ["Ti", 0.1559, 0.7759, 0.7273], ["O", 0.8504, 0.7692, 0.7886], ["O", 0.829, 0.1312, 0.9627], ["O", 0.8916, 0.9088, 0.8487], ["N", 0.3369, 0.8711, 0.7087], ["Ti", 0.7249, 0.0502, 0.7756], ["Ti", 0.2004, 0.2932, 0.6998], ["O", 0.2981, 0.6564, 0.9582], ["O", 0.5765, 0.6936, 0.7099], ["Ti", 0.4934, 0.0253, 0.7305], ["N", 0.9958, 0.5831, 0.7744], ["O", 0.9941, 0.5097, 0.9629], ["N", 0.2819, 0.616, 0.7679], ["Ti", 0.4597, 0.738, 0.7853], ["O", 0.7061, 0.4492, 0.7611], ["O", 0.5136, 0.0167, 0.6532], ["O", 0.1028, 0.8996, 0.7107], ["Ti", 0.7824, 0.6804, 0.862], ["O", 0.8401, 0.6775, 0.9586], ["N", 0.9442, 0.7042, 0.8415], ["Ti", 0.6949, 0.8847, 0.7233], ["O", 0.1301, 0.3441, 0.96], ["O", 0.6571, 0.1221, 0.906], ["N", 0.2921, 0.4658, 0.7157], ["Ti", 0.4746, 0.3112, 0.9413], ["O", 0.5257, 0.4828, 0.9594], ["Ti", 0.3288, 0.4825, 0.7562], ["O", 0.5372, 0.2166, 0.8662], ["O", 0.3278, 0.9423, 0.8642], ["Ti", 0.9903, 0.8535, 0.6763], ["O", 0.9765, 0.4863, 0.6553], ["Ti", 0.4899, 0.5467, 0.8325], ["Zn", 0.1812, 0.7985, 0.8912], ["Ti", 0.8347, 0.5037, 0.6806], ["O", 0.0242, 0.0295, 0.9601], ["O", 0.3532, 0.6862, 0.656], ["O", 0.3817, 0.101, 0.9181], ["O", 0.5564, 0.8801, 0.7533], ["Ti", 0.9742, 0.8553, 0.8169], ["Zn", 0.2446, 0.0817, 0.7306], ["Ti", 0.0955, 0.4836, 0.7829], ["O", 0.5569, 0.9223, 0.8595], ["O", 0.1836, 0.4494, 0.8967], ["N", 0.394, 0.0927, 0.753], ["O", 0.1912, 0.8446, 0.7622], ["Ti", 0.8741, 0.2925, 0.8297], ["O", 0.9492, 0.3069, 0.9223], ["Ti", 0.002, 0.2072, 0.748], ["Zn", 0.8132, 0.9903, 0.6687], ["Zn", 0.347, 0.5301, 0.674], ["O", 0.659, 0.9054, 0.8055], ["O", 0.322, 0.1938, 0.9632], ["O", 0.2169, 0.68, 0.8572], ["Zn", 0.4668, 0.8408, 0.6802], ["O", 0.8946, 0.0658, 0.9052], ["O", 0.87, 0.1866, 0.797], ["Ti", 0.3117, 0.993, 0.7901], ["O", 0.4191, 0.6801, 0.8252], ["Ti", 0.8786, 0.4733, 0.7467], ["O", 0.9922, 0.9946, 0.6546], ["O", 0.668, 0.8039, 0.6533], ["Ti", 0.5011, 0.331, 0.6776], ["N", 0.1643, 0.0039, 0.807], ["O", 0.8216, 0.3311, 0.6974], ["O", 0.9609, 0.3616, 0.7524], ["Ti", 0.8325, 0.186, 0.892], ["O", 0.6572, 0.1494, 0.7565], ["N", 0.8354, 0.1692, 0.6544], ["Zn", 0.6768, 0.1551, 0.9481], ["O", 0.507, 0.9801, 0.9628], ["O", 0.8194, 0.1162, 0.853], ["Ti", 0.0962, 0.4859, 0.9367], ["Ti", 0.4546, 0.8156, 0.9435], ["O", 0.0955, 0.9159, 0.9042], ["O", 0.754, 0.3565, 0.8203], ["Ti", 0.2703, 0.3363, 0.8893], ["Ti", 0.9982, 0.1686, 0.9401], ["O", 0.6478, 0.513, 0.843], ["Zn", 0.9422, 0.5693, 0.8159], ["N", 0.6518, 0.9927, 0.6993], ["N", 0.0617, 0.6026, 0.9073], ["N", 0.0469, 0.4552, 0.8239], ["Zn", 0.6872, 0.6072, 0.7752], ["O", 0.3774, 0.4788, 0.8618], ["O", 0.6413, 0.7273, 0.852], ["N", 0.1603, 0.3482, 0.6602], ["O", 0.1501, 0.864, 0.6551], ["N", 0.5063, 0.5946, 0.7793], ["Ti", 0.3819, 0.8199, 0.8424], ["Ti", 0.9794, 0.3273, 0.6728], ["Zn", 0.9315, 0.6503, 0.9261], ["O", 0.3747, 0.1747, 0.6539], ["O", 0.163, 0.3453, 0.7745], ["O", 0.4827, 0.1612, 0.8069], ["N", 0.8391, 0.0286, 0.749], ["Zn", 0.3332, 0.991, 0.6729], ["Ti", 0.6736, 0.1607, 0.6781], ["O", 0.965, 0.6026, 0.7132], ["Zn", 0.0284, 0.0271, 0.8807], ["O", 0.6094, 0.7874, 0.9556], ["N", 0.8513, 0.6727, 0.6593]]}, "structure_after_r2scan": {"lattice_angstrom": [[9.567, 5.524, 0.0], [-9.567, 5.524, 0.0], [0.0, 0.0, 45.623]], "sites_fractional": [["Ga", 0.0018, 0.5029, 0.6144], ["Ga", 0.1653, 0.8369, 0.6152], ["Ga", 0.0033, 0.0028, 0.6136], ["Ga", 0.1699, 0.3367, 0.6181], ["Ga", 0.3385, 0.6725, 0.6159], ["Ga", 0.3399, 0.169, 0.6142], ["Ga", 0.5025, 0.5008, 0.6163], ["Ga", 0.667, 0.8284, 0.6136], ["Ga", 0.505, 0.004, 0.6129], ["Ga", 0.6693, 0.3359, 0.6139], ["Ga", 0.8371, 0.6692, 0.6165], ["Ga", 0.8361, 0.1697, 0.6127], ["N", 0.1696, 0.6709, 0.6021], ["N", 0.3346, 0.9996, 0.6005], ["N", 0.1716, 0.1711, 0.602], ["N", 0.3358, 0.5029, 0.6021], ["N", 0.504, 0.8361, 0.6004], ["N", 0.5036, 0.3369, 0.6003], ["N", 0.6694, 0.6635, 0.6006], ["N", 0.8343, 1.0, 0.6005], ["N", 0.67, 0.171, 0.5996], ["N", 0.8361, 0.5035, 0.6009], ["N", 0.9998, 0.8347, 0.6003], ["N", 0.0057, 0.3376, 0.6007], ["Ga", 0.1674, 0.6675, 0.5587], ["Ga", 0.333, 0.9997, 0.5579], ["Ga", 0.1676, 0.1682, 0.5586], ["Ga", 0.3336, 0.5, 0.5591], ["Ga", 0.5003, 0.8333, 0.5579], ["Ga", 0.5007, 0.3345, 0.558], ["Ga", 0.6671, 0.6653, 0.5582], ["Ga", 0.8332, 0.9996, 0.5578], ["Ga", 0.6671, 0.1676, 0.5574], ["Ga", 0.8336, 0.5009, 0.5582], ["Ga", 0.9994, 0.8328, 0.558], ["Ga", 0.0018, 0.3344, 0.5582], ["N", 0.0, 0.5, 0.544], ["N", 0.1667, 0.8333, 0.544], ["N", 0.0, 0.0, 0.544], ["N", 0.1667, 0.3333, 0.544], ["N", 0.3333, 0.6667, 0.544], ["N", 0.3333, 0.1667, 0.544], ["N", 0.5, 0.5, 0.544], ["N", 0.6667, 0.8333, 0.544], ["N", 0.5, 0.0, 0.544], ["N", 0.6667, 0.3333, 0.544], ["N", 0.8333, 0.6667, 0.544], ["N", 0.8333, 0.1667, 0.544], ["Ga", 0.0, 0.5, 0.5011], ["Ga", 0.1667, 0.8333, 0.5011], ["Ga", 0.0, 0.0, 0.5011], ["Ga", 0.1667, 0.3333, 0.5011], ["Ga", 0.3333, 0.6667, 0.5011], ["Ga", 0.3333, 0.1667, 0.5011], ["Ga", 0.5, 0.5, 0.5011], ["Ga", 0.6667, 0.8333, 0.5011], ["Ga", 0.5, 0.0, 0.5011], ["Ga", 0.6667, 0.3333, 0.5011], ["Ga", 0.8333, 0.6667, 0.5011], ["Ga", 0.8333, 0.1667, 0.5011], ["N", 0.1667, 0.6667, 0.4871], ["N", 0.3333, 1.0, 0.4871], ["N", 0.1667, 0.1667, 0.4871], ["N", 0.3333, 0.5, 0.4871], ["N", 0.5, 0.8333, 0.4871], ["N", 0.5, 0.3333, 0.4871], ["N", 0.6667, 0.6667, 0.4871], ["N", 0.8333, 1.0, 0.4871], ["N", 0.6667, 0.1667, 0.4871], ["N", 0.8333, 0.5, 0.4871], ["N", 0.0, 0.8333, 0.4871], ["N", 1.0, 0.3333, 0.4871], ["Ga", 0.1667, 0.6667, 0.4442], ["Ga", 0.3333, 1.0, 0.4442], ["Ga", 0.1667, 0.1667, 0.4442], ["Ga", 0.3333, 0.5, 0.4442], ["Ga", 0.5, 0.8333, 0.4442], ["Ga", 0.5, 0.3333, 0.4442], ["Ga", 0.6667, 0.6667, 0.4442], ["Ga", 0.8333, 1.0, 0.4442], ["Ga", 0.6667, 0.1667, 0.4442], ["Ga", 0.8333, 0.5, 0.4442], ["Ga", 0.0, 0.8333, 0.4442], ["Ga", 1.0, 0.3333, 0.4442], ["N", 0.0, 0.5, 0.4302], ["N", 0.1667, 0.8333, 0.4302], ["N", 0.0, 0.0, 0.4302], ["N", 0.1667, 0.3333, 0.4302], ["N", 0.3333, 0.6667, 0.4302], ["N", 0.3333, 0.1667, 0.4302], ["N", 0.5, 0.5, 0.4302], ["N", 0.6667, 0.8333, 0.4302], ["N", 0.5, 0.0, 0.4302], ["N", 0.6667, 0.3333, 0.4302], ["N", 0.8333, 0.6667, 0.4302], ["N", 0.8333, 0.1667, 0.4302], ["Ga", 0.0, 0.5, 0.3873], ["Ga", 0.1667, 0.8333, 0.3873], ["Ga", 0.0, 0.0, 0.3873], ["Ga", 0.1667, 0.3333, 0.3873], ["Ga", 0.3333, 0.6667, 0.3873], ["Ga", 0.3333, 0.1667, 0.3873], ["Ga", 0.5, 0.5, 0.3873], ["Ga", 0.6667, 0.8333, 0.3873], ["Ga", 0.5, 0.0, 0.3873], ["Ga", 0.6667, 0.3333, 0.3873], ["Ga", 0.8333, 0.6667, 0.3873], ["Ga", 0.8333, 0.1667, 0.3873], ["N", 0.1667, 0.6667, 0.3732], ["N", 0.3333, 1.0, 0.3732], ["N", 0.1667, 0.1667, 0.3732], ["N", 0.3333, 0.5, 0.3732], ["N", 0.5, 0.8333, 0.3732], ["N", 0.5, 0.3333, 0.3732], ["N", 0.6667, 0.6667, 0.3732], ["N", 0.8333, 1.0, 0.3732], ["N", 0.6667, 0.1667, 0.3732], ["N", 0.8333, 0.5, 0.3732], ["N", 0.0, 0.8333, 0.3732], ["N", 1.0, 0.3333, 0.3732], ["H", 0.3333, 1.0, 0.3509], ["H", 0.1667, 0.1667, 0.3509], ["H", 0.3333, 0.5, 0.3509], ["H", 0.5, 0.8333, 0.3509], ["H", 0.6667, 0.6667, 0.3509], ["H", 0.6667, 0.1667, 0.3509], ["H", 0.8333, 0.5, 0.3509], ["H", 0.0, 0.8333, 0.3509], ["H", 1.0, 0.3333, 0.3509], ["Ga", 0.9951, 0.4982, 0.0022], ["Ga", 0.1655, 0.837, 0.9987], ["Ga", 0.9984, 0.9977, 0.9999], ["Ga", 0.163, 0.3333, 0.9997], ["Ga", 0.3239, 0.6602, 0.9993], ["Ga", 0.3293, 0.167, 0.003], ["Ga", 0.5015, 0.4979, 0.9994], ["Ga", 0.6607, 0.8269, 0.9978], ["Ga", 0.4977, 0.9967, 0.0027], ["Ga", 0.662, 0.33, 0.9998], ["Ga", 0.8349, 0.6658, 0.9992], ["Ga", 0.8338, 0.1612, 0.0022], ["N", 0.164, 0.6692, 0.0139], ["N", 0.3322, 0.0002, 0.0146], ["N", 0.1618, 0.1673, 0.0149], ["N", 0.3331, 0.4984, 0.0128], ["N", 0.4947, 0.8256, 0.0139], ["N", 0.4989, 0.3324, 0.015], ["N", 0.6664, 0.6653, 0.0132], ["N", 0.828, 0.9899, 0.0141], ["N", 0.6665, 0.1655, 0.0143], ["N", 0.827, 0.4963, 0.0141], ["N", 0.9996, 0.8329, 0.014], ["N", 0.9975, 0.3324, 0.0152], ["Ga", 0.167, 0.668, 0.0567], ["Ga", 0.3326, 0.9995, 0.0572], ["Ga", 0.1654, 0.167, 0.0572], ["Ga", 0.3336, 0.4998, 0.0563], ["Ga", 0.4998, 0.8314, 0.0567], ["Ga", 0.5006, 0.3339, 0.0573], ["Ga", 0.667, 0.667, 0.0561], ["Ga", 0.8324, 0.9975, 0.0567], ["Ga", 0.667, 0.1674, 0.0571], ["Ga", 0.832, 0.4997, 0.0568], ["Ga", 0.0, 0.8333, 0.0566], ["Ga", 0.0001, 0.3333, 0.0574], ["N", 0.0, 0.5, 0.071], ["N", 0.1667, 0.8333, 0.071], ["N", 0.0, 0.0, 0.071], ["N", 0.1667, 0.3333, 0.071], ["N", 0.3333, 0.6667, 0.071], ["N", 0.3333, 0.1667, 0.071], ["N", 0.5, 0.5, 0.071], ["N", 0.6667, 0.8333, 0.071], ["N", 0.5, 0.0, 0.071], ["N", 0.6667, 0.3333, 0.071], ["N", 0.8333, 0.6667, 0.071], ["N", 0.8333, 0.1667, 0.071], ["Ga", 0.0, 0.5, 0.1139], ["Ga", 0.1667, 0.8333, 0.1139], ["Ga", 0.0, 0.0, 0.1139], ["Ga", 0.1667, 0.3333, 0.1139], ["Ga", 0.3333, 0.6667, 0.1139], ["Ga", 0.3333, 0.1667, 0.1139], ["Ga", 0.5, 0.5, 0.1139], ["Ga", 0.6667, 0.8333, 0.1139], ["Ga", 0.5, 0.0, 0.1139], ["Ga", 0.6667, 0.3333, 0.1139], ["Ga", 0.8333, 0.6667, 0.1139], ["Ga", 0.8333, 0.1667, 0.1139], ["N", 0.1667, 0.6667, 0.1279], ["N", 0.3333, 1.0, 0.1279], ["N", 0.1667, 0.1667, 0.1279], ["N", 0.3333, 0.5, 0.1279], ["N", 0.5, 0.8333, 0.1279], ["N", 0.5, 0.3333, 0.1279], ["N", 0.6667, 0.6667, 0.1279], ["N", 0.8333, 1.0, 0.1279], ["N", 0.6667, 0.1667, 0.1279], ["N", 0.8333, 0.5, 0.1279], ["N", 0.0, 0.8333, 0.1279], ["N", 1.0, 0.3333, 0.1279], ["Ga", 0.1667, 0.6667, 0.1708], ["Ga", 0.3333, 1.0, 0.1708], ["Ga", 0.1667, 0.1667, 0.1708], ["Ga", 0.3333, 0.5, 0.1708], ["Ga", 0.5, 0.8333, 0.1708], ["Ga", 0.5, 0.3333, 0.1708], ["Ga", 0.6667, 0.6667, 0.1708], ["Ga", 0.8333, 1.0, 0.1708], ["Ga", 0.6667, 0.1667, 0.1708], ["Ga", 0.8333, 0.5, 0.1708], ["Ga", 0.0, 0.8333, 0.1708], ["Ga", 1.0, 0.3333, 0.1708], ["N", 0.0, 0.5, 0.1848], ["N", 0.1667, 0.8333, 0.1848], ["N", 0.0, 0.0, 0.1848], ["N", 0.1667, 0.3333, 0.1848], ["N", 0.3333, 0.6667, 0.1848], ["N", 0.3333, 0.1667, 0.1848], ["N", 0.5, 0.5, 0.1848], ["N", 0.6667, 0.8333, 0.1848], ["N", 0.5, 0.0, 0.1848], ["N", 0.6667, 0.3333, 0.1848], ["N", 0.8333, 0.6667, 0.1848], ["N", 0.8333, 0.1667, 0.1848], ["Ga", 0.0, 0.5, 0.2277], ["Ga", 0.1667, 0.8333, 0.2277], ["Ga", 0.0, 0.0, 0.2277], ["Ga", 0.1667, 0.3333, 0.2277], ["Ga", 0.3333, 0.6667, 0.2277], ["Ga", 0.3333, 0.1667, 0.2277], ["Ga", 0.5, 0.5, 0.2277], ["Ga", 0.6667, 0.8333, 0.2277], ["Ga", 0.5, 0.0, 0.2277], ["Ga", 0.6667, 0.3333, 0.2277], ["Ga", 0.8333, 0.6667, 0.2277], ["Ga", 0.8333, 0.1667, 0.2277], ["N", 0.1667, 0.6667, 0.2417], ["N", 0.3333, 1.0, 0.2417], ["N", 0.1667, 0.1667, 0.2417], ["N", 0.3333, 0.5, 0.2417], ["N", 0.5, 0.8333, 0.2417], ["N", 0.5, 0.3333, 0.2417], ["N", 0.6667, 0.6667, 0.2417], ["N", 0.8333, 1.0, 0.2417], ["N", 0.6667, 0.1667, 0.2417], ["N", 0.8333, 0.5, 0.2417], ["N", 0.0, 0.8333, 0.2417], ["N", 1.0, 0.3333, 0.2417], ["H", 0.3333, 1.0, 0.2641], ["H", 0.1667, 0.1667, 0.2641], ["H", 0.3333, 0.5, 0.2641], ["H", 0.5, 0.8333, 0.2641], ["H", 0.6667, 0.6667, 0.2641], ["H", 0.6667, 0.1667, 0.2641], ["H", 0.8333, 0.5, 0.2641], ["H", 0.0, 0.8333, 0.2641], ["H", 1.0, 0.3333, 0.2641], ["Ti", 0.6697, 0.6604, 0.6799], ["O", 0.546, 0.1727, 0.7021], ["Zn", 0.6818, 0.6625, 0.9393], ["O", 0.0087, 0.2532, 0.7074], ["Zn", 0.2577, 0.1903, 0.8244], ["O", 0.779, 0.6592, 0.9024], ["O", 0.6783, 0.4944, 0.6977], ["O", 0.1715, 0.8838, 0.9594], ["O", 0.4429, 0.8629, 0.9091], ["O", 0.1377, 0.1723, 0.7351], ["O", 0.63, 0.2966, 0.9589], ["O", 0.8371, 0.8537, 0.6997], ["Ti", 0.711, 0.9227, 0.8438], ["O", 0.1648, 0.1936, 0.9185], ["O", 0.184, 0.2065, 0.8616], ["Ti", 0.4638, 0.0442, 0.8902], ["Zn", 0.5715, 0.265, 0.7685], ["Ti", 0.1856, 0.0204, 0.9356], ["O", 0.3606, 0.2643, 0.7031], ["Ti", 0.5736, 0.3095, 0.8337], ["N", 0.5081, 0.4965, 0.6587], ["O", 0.9052, 0.3596, 0.8706], ["O", 0.3814, 0.8756, 0.8049], ["O", 0.433, 0.3614, 0.8205], ["O", 0.4407, 0.3602, 0.9065], ["Ti", 0.0969, 0.5133, 0.8734], ["O", 0.6739, 0.3376, 0.6551], ["Ti", 0.1629, 0.7868, 0.7261], ["O", 0.853, 0.7626, 0.7925], ["O", 0.8322, 0.1338, 0.9627], ["O", 0.8967, 0.9131, 0.8488], ["N", 0.3433, 0.878, 0.7082], ["Ti", 0.7312, 0.0517, 0.7757], ["Ti", 0.2036, 0.2974, 0.7], ["O", 0.3026, 0.6584, 0.9577], ["O", 0.5836, 0.6954, 0.7103], ["Ti", 0.4985, 0.0349, 0.7311], ["N", 0.9995, 0.5883, 0.7768], ["O", 0.9981, 0.5168, 0.9624], ["N", 0.2889, 0.6206, 0.7688], ["Ti", 0.4682, 0.7403, 0.7854], ["O", 0.7116, 0.4534, 0.761], ["O", 0.5192, 0.0212, 0.6533], ["O", 0.1107, 0.9104, 0.7104], ["Ti", 0.7846, 0.683, 0.8639], ["O", 0.8418, 0.6744, 0.9594], ["N", 0.9654, 0.7155, 0.846], ["Ti", 0.6988, 0.8854, 0.7236], ["O", 0.1331, 0.3478, 0.9601], ["O", 0.6623, 0.1324, 0.9057], ["N", 0.2977, 0.469, 0.7158], ["Ti", 0.4769, 0.3099, 0.9414], ["O", 0.5257, 0.4815, 0.9593], ["Ti", 0.3326, 0.4853, 0.7566], ["O", 0.5338, 0.2082, 0.8659], ["O", 0.3211, 0.9319, 0.8652], ["Ti", 0.9915, 0.8557, 0.6765], ["O", 0.9795, 0.4891, 0.6552], ["Ti", 0.4968, 0.5525, 0.8345], ["Zn", 0.1202, 0.7873, 0.8771], ["Ti", 0.8405, 0.5052, 0.681], ["O", 0.0261, 0.0321, 0.9599], ["O", 0.3584, 0.6897, 0.656], ["O", 0.3781, 0.0916, 0.918], ["O", 0.5644, 0.8821, 0.7534], ["Ti", 0.9824, 0.8601, 0.8188], ["Zn", 0.2522, 0.0928, 0.7306], ["Ti", 0.1018, 0.4883, 0.7837], ["O", 0.5613, 0.934, 0.8582], ["O", 0.1897, 0.4509, 0.898], ["N", 0.3993, 0.101, 0.7531], ["O", 0.1985, 0.8502, 0.762], ["Ti", 0.8789, 0.2936, 0.8295], ["O", 0.9528, 0.311, 0.9225], ["Ti", 0.0057, 0.214, 0.7487], ["Zn", 0.8148, 0.9924, 0.6693], ["Zn", 0.3513, 0.5326, 0.6741], ["O", 0.6691, 0.9086, 0.8057], ["O", 0.3241, 0.1903, 0.9629], ["O", 0.2199, 0.676, 0.8558], ["Zn", 0.4701, 0.8439, 0.6807], ["O", 0.8998, 0.0715, 0.9052], ["O", 0.8794, 0.1935, 0.7956], ["Ti", 0.315, 0.9936, 0.7898], ["O", 0.4319, 0.6865, 0.8257], ["Ti", 0.8884, 0.4846, 0.748], ["O", 0.9919, 0.9955, 0.6545], ["O", 0.6718, 0.8044, 0.6535], ["Ti", 0.507, 0.3355, 0.6772], ["N", 0.1706, 0.0063, 0.8082], ["O", 0.8262, 0.3347, 0.697], ["O", 0.9716, 0.3737, 0.752], ["Ti", 0.8367, 0.1923, 0.8921], ["O", 0.6598, 0.1498, 0.7573], ["N", 0.8393, 0.1729, 0.6542], ["Zn", 0.6794, 0.156, 0.9476], ["O", 0.5109, 0.9812, 0.9627], ["O", 0.8265, 0.1192, 0.8527], ["Ti", 0.1024, 0.4916, 0.9359], ["Ti", 0.4652, 0.8171, 0.9437], ["O", 0.092, 0.9223, 0.9029], ["O", 0.7599, 0.3609, 0.821], ["Ti", 0.2765, 0.3378, 0.8901], ["Ti", 0.0034, 0.1723, 0.9399], ["O", 0.6572, 0.5192, 0.8441], ["Zn", 0.9503, 0.5739, 0.8187], ["N", 0.6578, 0.9945, 0.6992], ["N", 0.0645, 0.6029, 0.9061], ["N", 0.0529, 0.454, 0.8246], ["Zn", 0.692, 0.6084, 0.7758], ["O", 0.3856, 0.4872, 0.8638], ["O", 0.6473, 0.7335, 0.8547], ["N", 0.1632, 0.3513, 0.66], ["O", 0.1518, 0.8666, 0.655], ["N", 0.5122, 0.5974, 0.7784], ["Ti", 0.3843, 0.8212, 0.8424], ["Ti", 0.9828, 0.3293, 0.6729], ["Zn", 0.9457, 0.647, 0.9301], ["O", 0.3816, 0.1774, 0.6535], ["O", 0.168, 0.3504, 0.7753], ["O", 0.4866, 0.1661, 0.8068], ["N", 0.8456, 0.0329, 0.7486], ["Zn", 0.335, 0.9949, 0.6727], ["Ti", 0.677, 0.1592, 0.6781], ["O", 0.974, 0.6106, 0.7137], ["Zn", 0.0292, 0.036, 0.8804], ["O", 0.6164, 0.7866, 0.9566], ["N", 0.8545, 0.6744, 0.6593]]}, "definitions": "The barrier for holes is the channel's valence edge less the insulator's, and that for electrons is the insulator's conduction edge less the channel's. By our own rule, the glass's valence edge passes over one filled level for every 20 anions, which in oxides usually puts it 0.2 to 0.7 eV under the highest, and with nitrogen can put it further. Its conduction edge passes over up to as many empty levels that are spread over fewer than ten atoms.", "run_times": ["r²SCAN and HSE06 on the channel's crystal (4 atoms): 11 s on 16 vCPUs (Intel Xeon).", "melt, quench and vibrations of the glass with PET-MAD, 6 runs (112 atoms): 2,513 to 3,206 s each on 4 vCPUs (AMD EPYC).", "r²SCAN relaxation of the glass in the DFT code, 6 runs (112 atoms): 380 to 791 s each on 16 vCPUs (Intel Xeon).", "levels of the glass in the DFT code, once with HSE06 and twice with dielectric-dependent PBE0, 6 runs (112 atoms): 504 to 1,305 s each on 16 vCPUs (Intel Xeon).", "melt and quench of the insulator on the channel with PET-MAD, 10 runs (296 atoms): 675 to 3,005 s each on 16 vCPUs (AMD EPYC, Intel Xeon).", "r²SCAN relaxation of the stack in the DFT code, 10 runs (386 atoms): 637 to 1,239 s each on 16 vCPUs (Intel Xeon)."]}